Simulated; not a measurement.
{"formula": "Ta2NbC2", "space_group": "C2/c", "property": "Bader charges", "method": {"name": "r²SCAN, with Bader's analysis of the density", "program": "our DFT code", "known_error": "In our tests on over 100 crystals, our DFT code's and VASP's mean charges of an element differed by 0.01 e in the median, and by about 0.3 e at most, in perchlorates, where our DFT code's match a calculation with all the electrons."}, "notes": ["Sites are numbered by element in the order of the structure's list, and are given only where an element's atoms differ by 0.05 e or more.", "A Bader charge is not an oxidation state: in a salt it's usually smaller, and in an alloy it also counts how the atoms share the space.", "Our own script averages the atoms' charges, and gives any maximum of the density on a bond between two like atoms of a non-metal or metalloid to those atoms.", "Electrons between the atoms, as in an electride, count as an atom's unless the density has a maximum there.", "The values leave out spin–orbit coupling."], "values": {"mean_charges_e": {"Ta": 1.34, "Nb": 1.34, "C": -2.01}, "charges_of_unlike_sites_e": {"Ta1": 1.42, "Ta2": 1.25}, "mean_basin_volumes_Å3": {"Ta": 14.4, "Nb": 13.4, "C": 11.3}}, "structure": {"cell": {"a": 5.452, "b": 9.318, "c": 5.45, "beta": 110.62}, "sites": [["Ta", "4e", 0, 0.0746, 0.25], ["Ta", "4e", 0, 0.7489, 0.25], ["Nb", "4e", 0, 0.4236, 0.25], ["C", "8f", 0.2472, 0.0827, 1.0001]], "relaxed_in": "r²SCAN", "starting_structure": "a calculated one from the Alexandria database"}, "ground_state": {"method": "r²SCAN", "program": "our DFT code", "energy_above_hull_meV_per_atom": 52, "magnetic_order": "none"}, "run_times": {"this_property": ["Our DFT code, r²SCAN single point with Bader charges (10 atoms, 9×9×9 k-mesh): 18 s on 16 vCPUs (Intel Xeon)."]}}